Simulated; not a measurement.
{"step": "BHBr* → BH* + Br*", "face": "Mo(110)", "about": "Part of a network of reactions for the thermal atomic layer deposition of Mo on itself. The slab was cut from the crystal at rev-vdW-DF2's lattice (a = 3.149 Å), and is 6.7 Å thick, with its lowest 50% of atoms held. In rev-vdW-DF2's tests of this slab with Cl, CO and an adatom, a finer k-mesh than the energies' moved an energy of adsorption by up to 0.03 eV (1.5%), a wider cell (where the site was the same) by 0.02 eV (0.8%), and more held layers by 0.02 eV (0.9%), where the percentages are of those energies' mean size. ", "method": "Plane-wave PAW DFT in our DFT code. rev-vdW-DF2 made the structures and vibrations, from starts that learned potentials proposed, and r²SCAN+rVV10, optB88-vdW and RPBE are single points on those structures. optB88-vdW is close kin to rev-vdW-DF2, so their agreement shows little, and RPBE has no dispersion, so it binds large fragments too weakly. A star marks what is adsorbed. Each fragment is alone in its cell on a clean face, where a film that grows is crowded and rough. Energies are electronic, with no zero-point energy unless they say so. The slab is Mo64, with its lowest 32 atoms held, in a cell of 1.12 nm² by 22.5 Å, with a dipole correction. Its k-mesh is 2×2 shifted for structures and 3×3 for energies, which are extrapolated from a Gaussian smearing of 0.2 eV. Each energy had a search for lower electronic states. rev-vdW-DF2's also tested for a magnet, and the other methods have spin only where it found one. Wavenumbers are with the slab held still, so by the reduced mass the stretch of a bond to one of its atoms is too low, by up to about half where that atom is much the lighter. Reactants and products are each at their lowest found, and apart, from runs that aren't among those timed here. Atoms count as bonded within 1.22 times the sum of their covalent radii plus 0.1 Å, and hollows of different stacking aren't told apart.", "search": "The learned potential PET-MAD began 18 scans and 40 guesses with the bonds half made, and refined the lowest, which it also tried at 24 other places. Another learned potential climbed from 32 copies of the lowest tops. DFT tried 2 of the lowest paths, and a lower one may exist. Moves between sites and conformers are taken to be faster than the step. One calculator jumped between all these structures, which is the likely cause of any warning on its trajectory's energy.", "known_errors": ["Against 15 barriers of small molecules on Ru, Rh, Ir and NiAl, derived from measurements (three are those of functionals that match molecular beams, one of them RPBE), the mean absolute error was 0.41 eV (46% of the mean size) in rev-vdW-DF2, 0.50 (55%) in r²SCAN+rVV10, 0.35 (39%) in optB88-vdW and 0.16 (18%) in RPBE. On average rev-vdW-DF2 put the 7 from the gas 0.56 eV (77%) too low, the 5 splittings on the surface 0.29 eV (31%) too low and the 3 recombinations 0.28 eV (22%) too high. In rev-vdW-DF2, 29 differences between them of over 0.2 eV (0.87 on average) were 58% off, and 86% had the right sign. So rev-vdW-DF2 missed our pass mark (0.2 eV and 25%, with differences under 50% off and 85% right in sign). RPBE met it. Trends between faces are barely tested. No measured case had a halogen, a precursor or a large ligand, or was on Mo or a silicide.", "A random 162 steps were searched again on PET-MAD alone, about three times as hard and from another seed. In rev-vdW-DF2 its top was over 0.1 eV lower (about 14% of a typical barrier) in 24, and that much higher in 11. Only 10 of the lower ones were converged saddles that lead to the products, and those were at most 0.5 eV lower.", "As a test of the program alone, VASP made r²SCAN+rVV10 single points on the same structures for 1099 steps of smaller fragments without spin. Its barriers differed from our DFT code's by a mean 0.004 eV (0.6% of their mean size), and by at most 0.03."], "outcome": "The top is a saddle that was converged on DFT's forces, with a negative curvature along its mode. DFT relaxations from its two sides gave the structures before and after it. Those could stop at 0.05 eV/Å, so either may be a shelf and no true minimum.", "top_above_the_reactants_eV": {"rev-vdW-DF2": 0.1, "r²SCAN+rVV10": 0.07, "optB88-vdW": 0.12, "RPBE": 0.2, "range": "0.13 eV, 106% of their mean size (0.05 eV without RPBE)"}, "reaction_energy_eV": {"rev-vdW-DF2": -0.93, "r²SCAN+rVV10": -1.05, "optB88-vdW": -0.93, "RPBE": -0.79, "range": "0.26 eV, 28% of their mean size (0.12 eV without RPBE)", "signs": "agree"}, "rates": {"about": "By transition-state theory, at kT/h over the highest in free energy of the top and the two sides, with no tunnelling, diffusion or count of equivalent paths. Where two fragments meet, a constant is per site, and is to be multiplied by both coverages. The adsorbate's atoms vibrate harmonically on a rigid slab, with imaginary modes and those under 50 cm⁻¹ raised to that, which understates the entropy of what is loosely bound.", "°C": [200, 300, 400], "forward": {"rev-vdW-DF2_zero_point_change_to_the_top_eV": -0.02, "rev-vdW-DF2_prefactor_over_the_top_at_300_°C_per_s": "1.9e+12", "log10_rate_constant_per_s": {"rev-vdW-DF2": [11.4, 11.6, 11.7], "r²SCAN+rVV10": [11.7, 11.8, 11.9], "optB88-vdW": [11.2, 11.4, 11.5], "RPBE": [10.3, 10.7, 10.9], "range": [1.4, 1.1, 1.0], "range_without_RPBE": [0.5, 0.4, 0.4]}}, "backward": {"rev-vdW-DF2_zero_point_change_to_the_top_eV": 0.0, "rev-vdW-DF2_prefactor_over_the_top_at_300_°C_per_s": "5.4e+12", "log10_rate_constant_per_s": {"rev-vdW-DF2": [1.8, 3.7, 5.1], "r²SCAN+rVV10": [0.8, 2.9, 4.4], "optB88-vdW": [1.6, 3.5, 4.9], "RPBE": [2.2, 4.0, 5.3], "range": [1.4, 1.1, 0.9], "range_without_RPBE": [1.0, 0.8, 0.7]}}}, "in_rev-vdW-DF2": {"apart": {"BHBr*": "B to 4 Mo; H to 1 Mo; Br to 1 Mo", "BH*": "B to 4 Mo; H to 1 Mo", "Br*": "Br to 3 Mo"}, "along_the_path": {"before": {"eV_against_the_top_on_the_structures_mesh": -0.09, "parting_B1–Br3_Å": 2.0, "bonded": "B to 4 Mo; H to 1 Mo; Br to 1 Mo"}, "top": {"eV_against_the_top_on_the_structures_mesh": 0.0, "parting_B1–Br3_Å": 2.15, "bonded": "B to 4 Mo; H to 1 Mo; Br to 2 Mo"}, "after": {"eV_against_the_top_on_the_structures_mesh": -0.51, "parting_B1–Br3_Å": 3.14, "bonded": "B to 3 Mo; H to 1 Mo; Br to 3 Mo"}}, "at_the_top": {"bonds_to_the_slab_Å": {"B1–Mo(s)": [2.14, 2.19, 2.55, 2.7], "H2–Mo(s)": [2.06], "Br3–Mo(s)": [2.77, 2.87]}, "own_bonds_Å": {"B1–H2": 1.26, "B1–Br3": 2.15}, "bader_charge_e": -0.82, "bader_charges_e": {"B1": 0.12, "H2": -0.52, "Br3": -0.42}, "work_function_eV": {"clean": 4.84, "with_it": 4.62}, "d_band_centre_of_the_bonded_atoms_when_clean_eV": -0.21, "largest_move_of_a_slab_atom_Å": 0.1, "wavenumbers_cm-1": "30i 54 104 196 409 463 506 906 2149", "structure_Å": "B1 0.00 0.00 1.43; H2 -0.64 -0.92 2.00; Br3 1.86 0.30 2.46; Mo(s) -1.70 1.32 0.06; Mo(s) -0.85 -1.34 -0.01; Mo(s) 1.00 1.38 0.06; Mo(s) 1.96 -1.26 0.06"}}, "run_times": ["a search for a fragment's poses with the learned potential PET-MAD (67 atoms): 105 s on 16 vCPUs (AMD EPYC).", "a search for a step's saddles with the learned potential PET-MAD (67 atoms): 499 s on 16 vCPUs (AMD EPYC).", "rev-vdW-DF2 search for a saddle and its ends in our DFT code, with the learned potential PET-MAD choosing the steps, 2 runs (67 atoms): 312 to 382 s each on 16 vCPUs (AMD EPYC).", "rev-vdW-DF2 relaxation of a slab in our DFT code (64 atoms): 29 s on 16 vCPUs (AMD EPYC).", "rev-vdW-DF2 single point on a slab in our DFT code, with a search for lower electronic states, 3 runs (64 to 67 atoms): 19 to 341 s each on 16 vCPUs (AMD EPYC).", "r²SCAN+rVV10 single point on a slab in our DFT code, with a search for lower electronic states, 2 runs (64 to 67 atoms): 123 to 124 s each on 16 vCPUs (AMD EPYC).", "optB88-vdW single point on a slab in our DFT code, with a search for lower electronic states, 2 runs (64 to 67 atoms): 37 to 104 s each on 16 vCPUs (AMD EPYC).", "RPBE single point on a slab in our DFT code, with a search for lower electronic states, 2 runs (64 to 67 atoms): 32 to 37 s each on 16 vCPUs (AMD EPYC).", "searches for saddles and their ends with a learned potential, and not DFT (67 atoms): 12 s on one shared H100.", "rev-vdW-DF2 force constants of an adsorbate by finite differences in our DFT code (67 atoms): 246 s on 16 vCPUs (AMD EPYC)."]}